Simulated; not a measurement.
{"formula": "RbKWS4", "space_group": "P2_1/m", "property": "refractive index and optical absorption", "method": {"name": "r²SCAN+rVV10 by independent particles, moved to HSE06's gap, without excitons, local fields, phonons or spin–orbit coupling", "program": "dft", "known_error": "In our tests on 54 crystals with direct gaps over 1.2 eV, it missed the refractive index measured below the gap by 3% on average, while Abbe numbers were about a quarter too high, and absorption near the edge was often only half the measured."}, "notes": ["If p, d or f levels of W form a band edge, spin–orbit coupling mixes them, which can brighten a weak or forbidden transition, though not one that parity forbids, and can shrink the spread between polarisations.", "The onsets share the error of HSE06's gap. In our tests on 150 semiconductors to which it gave 1 to 4 eV, HSE06 missed the measured gap by 0.3 eV on average, and was up to about 1 eV too narrow in ionic ones.", "Coordinates of k are in the reciprocal axes of the conventional cell.", "The remaining notes are on the crystal's structure and ground state.", "The gap in r²SCAN+rVV10 is typically 20 to 30% too narrow, by our tests."], "structure": {"cell": {"a": 6.486, "b": 6.897, "c": 9.627, "beta": 111.09}, "sites": [["Rb", "2e", 0.1298, 0.25, 0.392], ["K", "2e", 0.3007, 0.25, 0.9882], ["W", "2e", 0.6687, 0.25, 0.7758], ["S", "2e", 0.8266, 0.25, 0.0211], ["S", "2e", 0.9178, 0.25, 0.6706], ["S", "4f", 0.4574, -0.0053, 0.7055]], "relaxed_in": "r²SCAN+rVV10", "starting_structure": "a calculated one from the Alexandria database"}, "values": {"refractive_index_at_long_wavelengths": 2.21, "electronic_permittivity": 4.89, "refractive_index_at_589_nm": 2.4, "refractive_index_at_589_nm_by_polarisation": {"at 35° from c": 2.35, "at 14° from a": 2.41, "along b": 2.44}, "birefringence_at_long_wavelengths": 0.052, "birefringence_at_589_nm": 0.089, "abbe_number": 7.0, "onset_of_direct_absorption_at_1_per_μm_eV": 2.88, "onset_above_band_gap_eV": 0.06, "onset_of_direct_absorption_at_10_per_μm_eV": 3.15, "direct_absorption_at_589_nm_per_μm": 0, "efficiency_of_an_ideal_solar_cell_0.5_μm_thick_by_direct_absorption_percent": 5.9}, "ground_state": {"method": "r²SCAN+rVV10", "program": "dft", "energy_above_hull_meV_per_atom": 1, "magnetic_order": "none"}, "notes_on_the_results": {"notes": ["Every transition is moved up by 0.58 eV, which makes the least direct gap 2.84 eV, as in HSE06. The band gap in HSE06 is 2.82 eV, and without phonons nothing is absorbed between the two.", "The transition across r²SCAN+rVV10's least direct gap, at a point near k = (0.45, 0, −0.38), is weak: its Kane energy 2|p|²/m is 0.03 eV, as a mean over polarisations. The first transition at that point whose mean Kane energy is 1 eV or more lies 0.43 eV higher.", "Some polarisation reaches 1 per μm at 2.86 eV, and at 3.11 eV all of them do, a spread of 0.25 eV. The first polarisation lies along b and the last at 41° from c, 90° apart.", "Up to 10 eV, the mean ε₂, smoothed by 0.1 eV, has peaks of 6.6 at 3.5 eV, 7.7 at 4.8 eV, 4.0 at 5.9 eV and 5.0 at 7.5 eV.", "Sunlight (AM1.5G) offers 3.0 mA/cm² above the band gap of 2.82 eV, of which a film 500 nm thick on a mirror, with no reflection at its front, absorbs 2.6. With only the radiative loss of a perfect absorber with that gap, a film's efficiency would be 5.9%."]}, "run_times": {"this_property": ["HSE06 single point with band energies (14 atoms, 24 k-points, bands at 6 k-points): 22 s on 16 vCPUs (Intel Xeon).", "r²SCAN+rVV10 single point with independent-particle optics (14 atoms, 54 k-points, 138 bands, k·p interpolation between the k-points): 1.9 min on 4 vCPUs (Intel Xeon).", "r²SCAN+rVV10 single point with independent-particle optics (14 atoms, 54 k-points, 1 k-point for the optics, 37 empty bands): 52 s on 4 vCPUs (Intel Xeon).", "Together these used 17 vCPU-minutes."]}}